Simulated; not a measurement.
{"formula": "Mg4Te3S", "space_group": "Pmn2_1", "property": "point defect", "of": {"defect": "Tb on Mg's site", "site": ["Mg", "4b", 0.2308, 0.6783, 0.0009]}, "method": {"name": "r²SCAN+rVV10 supercell at one k-point, searched from several starting structures in PBEsol, corrected for its size, and set against HSE06's band edges, with the 4f electrons of Tb held in the core, as many as Tb³⁺ has", "program": "VASP 6.6.1, with our DFT code for the band edges and the permittivity, and pydefect 0.10.1 for the correction", "known_error": "This sort of defect wasn't checked systematically, but donors' levels deeper than 0.1 eV were 0.4 eV from measured ones on average, and anion vacancies' 0.6 eV; any level at which the 4f shell of Tb gains or loses an electron is missing, and so is any charge that needs one; formation energies were 0.5 eV off for Schottky and Frenkel pairs, nearly all in halides, and a like calculation of neutral oxygen vacancies was 0.8 eV off."}, "notes": ["Charges from +1 to −3 were calculated, in a supercell of 48 atoms whose images lie 10.5 Å apart. There, at one mean-value k-point, away from Γ, VASP relaxed 23 defect structures with PBEsol, and then, with r²SCAN+rVV10, the best at each charge that the defect held. A relaxation stops, often at its first step in the second functional, once it is predicted to gain under 4 meV more in the first or 8 meV in the second, and that gain is counted. One that runs out of steps may have up to 50 meV left. The size correction (after Kumagai and Oba) uses a static permittivity of 7.1 to 7.6 by axis. Of three sites it is on the one that is lowest at a charge of +1, by 0.03 and 0.17 eV in PBEsol. Its other charges were started only there, and on another site its levels may differ.", "The 4f electrons of Tb are held in the core, so any band edge, level or trapping that they would bring is left out.", "The remaining notes are on the crystal's structure and ground state.", "The gap in r²SCAN+rVV10 is typically 20 to 30% too narrow, by our tests.", "With spin–orbit coupling a gap in r²SCAN+rVV10 is usually too narrow, so it needn't be nearer the real one than the gap without."], "caution": "Some of these results are doubtful; see the notes after them.", "structure": {"cell": {"a": 8.837, "b": 7.648, "c": 7.172}, "sites": [["Mg", "2a", 0, 0.1335, 0], ["Mg", "2a", 0, 0.8259, 0.4546], ["Mg", "4b", 0.2308, 0.6783, 0.0009], ["Te", "2a", 0, 0.1581, 0.6114], ["Te", "4b", 0.2481, 0.3301, 0.1127], ["S", "2a", 0, 0.8285, 0.1112]], "relaxed_in": "r²SCAN+rVV10", "starting_structure": "a calculated one from the Alexandria database"}, "values": {"host_band_gap_eV": 3.34, "stable_charges": [1, 0], "further_charges_may_be_stable": true, "transition_levels": [{"charges": "+1/0", "above_valence_band_eV": 2.62, "below_conduction_band_eV": 0.72, "kind": "electron localised at the defect"}], "formation_energy_with_fermi_level_at_valence_band_top_eV": {"+1": -1.12, "0": 1.5, "-1": 5.17, "-2": 8.75}, "formation_energy_with_fermi_level_in_mid_gap_eV": 0.55, "growth_for_these_energies": {"favours_the_defect": "most", "chemical_potentials_from_elements_at_0_K_eV": {"Tb": -1.29, "Mg": 0.0}, "in_equilibrium_with": ["the phases into which the crystal would decompose, in its place", "solid MgS from the Materials Project", "solid TbS from the Materials Project"]}, "unpaired_electrons_outside_4f_shells": {"+1": 0, "0": 1}, "capture_of_a_carrier": {"charge_before": 0, "captures": "hole", "zero_phonon_line_eV": 2.62, "relaxation_energy_eV": 0.28, "mean_phonon_energy_meV": 27, "huang_rhys_factor": 10.5, "classical_barrier_to_nonradiative_capture_eV": 4.87, "emission_peak_if_radiative_eV": 2.34, "emission_width_at_300_K_eV": 0.3}}, "ground_state": {"method": "r²SCAN+rVV10", "program": "our DFT code", "energy_above_hull_meV_per_atom": 28, "magnetic_order": "none"}, "notes_on_the_results": {"notes": ["Aligned by the mean electrostatic potential, HSE06's valence-band top lies 0.30 eV below r²SCAN+rVV10's, and its conduction-band bottom 0.01 eV below r²SCAN+rVV10's, whose gap is 3.05 eV with the supercell's settings. These values leave out spin–orbit coupling, which narrows the ground state's gap by 0.18 eV. Unless it is said below, a deep level stays put while those edges move, so its depth changes by that edge's shift.", "At the level (+1/0) the electron is localised on a single Tb (one with 1 S and 4 Te neighbours). Its energy is taken from the orbital that it fills, in the distorted cell with that orbital empty, since r²SCAN would spread it out, and moves with the conduction-band bottom from r²SCAN to HSE06. It isn't known whether the defect can turn negative, since no starting structure put a second electron into the first one's distortion.", "At a charge of +1, it has 1 S at 2.64 Å and 4 Te at 2.96 to 3.49 Å, where Mg had 1 S at 2.47 Å and 3 Te at 2.79 Å, and lies 0.6 Å off the site. At a charge of 0 the defect has the localised electron. 80% of its orbital is on one Tb. The Tb's bond to S, of 2.64 Å, lengthens by 0.01 Å, and its 4 bonds to Te, of 2.96 to 3.49 Å, change by between −0.03 and +0.04 Å.", "At a charge of −1 it or the atoms near it can rearrange, but the best such structure that was found misses being stable by 0.33 eV where it comes nearest: it has 1 S at 2.64 Å and 3 Te at 2.97 to 3.15 Å, where Mg had 1 S at 2.47 Å and 3 Te at 2.79 Å, and lies 0.5 Å off the site, and 2 Mg atoms have moved 0.7 to 0.9 Å towards the defect's site.", "These energies put the crystal 28 meV per atom above its competing phases of other formulas, which is within the functional's error, so it is taken as level with them, which narrows the chemical potentials' range or fixes them.", "At a charge of 0 the defect can capture a hole from the valence-band top, which frees 2.62 eV. The atoms then move, by 3.4 amu^½ Å in mass-weighted distance, and give 0.28 eV to phonons, so the emission peaks at 2.34 eV. Of that relaxation, 0.11 eV is the correction for the cell's size, mostly for the ions' polarisation beyond it. The motion and its forces are only those within the cell. By the forces that set off that motion, the phonons' mean energy is 27 meV, and so the Huang–Rhys factor is 11. That makes the band 0.20 eV wide at half its height in the cold, and 0.30 eV at 300 K. The two states' parabolas cross 4.9 eV up, which is the classical barrier to capture without light. Any error in HSE06's gap passes into these energies. Stiff modes rule the phonons' mean energy, so the Huang–Rhys factor is a lower bound. This isn't the light of a transition within Tb's own d or f shells, which wasn't calculated. In our tests in GaN, this method's emission peaks were 0.15 to 0.9 eV too low.", "With the Fermi level at the valence-band top, the formation energy is 12.59 eV at a charge of −3. By these runs that charge is never stable, and in a larger cell the defect may not keep it.", "With the Fermi level less than 1.12 eV above the valence-band top its energy is below zero, so it would form until it had pushed the Fermi level back.", "Only the nearest neighbours are listed, so longer bonds may be left out. HSE06 often makes so wide a gap too narrow, by a few tenths of an eV or, in the widest, by over 2 eV, so levels may lie further from one edge or both than is given, and one just inside the true gap may be missed. The edges' error also passes into the formation energies of charged states, and of those with a shallow or localised carrier.", "The remaining notes are on the crystal's structure and ground state.", "Learned potentials relaxed some other structures of this formula and put them higher, and DFT didn't calculate them, so one may still be lower."]}, "run_times": {"this_property": ["Our DFT code, r²SCAN single point, 2 runs (16 atoms): 15 s (24 k-points) and 38 s (96 k-points) on 4 vCPUs (AMD EPYC).", "Our DFT code, r²SCAN single point with band energies (16 atoms, 24 k-points, bands at 57 k-points): 16 s on 16 vCPUs (AMD EPYC).", "Our DFT code, r²SCAN single point with band energies, 2 runs (16 atoms): 25 s (24 k-points, bands at 11 k-points) and 28 s (54 k-points, bands at 4 k-points) on 4 vCPUs (AMD EPYC).", "Our DFT code, HSE06 single point with band energies (16 atoms, 3×3×3 k-mesh, bands at 3 k-points): 2.4 min on 16 vCPUs (AMD EPYC).", "Our DFT code, r²SCAN DFPT Γ-point phonons, permittivity and Born charges with their ground state (16 atoms, 24 k-points, further k-points of its own for the field's response): 1.7 min on 16 vCPUs (AMD EPYC).", "pydefect, finite-size charge corrections, 30 runs: 2 to 3 s each on 4 vCPUs, summing to 74 s.", "Its runs, timed or not, include those on the perfect crystal, and any on an element, but not those behind its hull of competing phases."]}}